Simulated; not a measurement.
{"formula": "Ba2Zn4In3Ga", "space_group": "P-4m2", "property": "orbital make-up of the electronic states", "method": {"name": "r²SCAN, with Löwdin's projections of the states", "program": "our DFT code", "known_error": "In our tests on 61 crystals, our DFT code and VASP agreed within 0.05 eV on a centre and 1 point on a share nine times in ten, but another choice of orbitals often changes a share by 10 to 60% of itself, and typically moves a centre by 0.1 eV, or by 0.3 for an early metal's d and 0.7 for a metal's p."}, "notes": ["Our DFT code projects the states on free atoms' orbitals, made orthogonal by Löwdin's method, and our own script averages over energy, so counts and shares are approximate.", "A shell's centre is the mean energy of the middle 80% of its filled states, over all its element's atoms, and its marks are the means around their 10% and 90% points. Its count includes its share of the bonds, so a formally empty shell has one too.", "In our tests against measurement (in arXiv:1505.05245 and arXiv:2007.11150), r²SCAN put the d states of Zn and Cd 1.6 to 3.2 eV too high.", "Energies are from the Fermi level, and states are counted down to −17 eV. A shell may have gaps between its marks, so its centre is a mean and needn't be a level. Weight in a distant band can pull a mark far out, and the centre too.", "Densities of states are of both spins, and are converged to about 5%, except beside narrow peaks and in dips. Those at the Fermi level are averaged over about 0.1 eV, so beside a steep edge they take in its tail.", "The rest of the states lies in shells that aren't named, such as most elements' outer s, or in no orbital, as between the atoms. Most metals' empty p shells aren't projected on, so their neighbours' counts and shares take in part of that weight.", "The empty d shell of Ba is projected on for the shares, and not for the counts.", "The d shell of Ba is wide enough to take in part of the neighbours' states, so its weight at the Fermi level can be too high.", "These states are calculated without spin–orbit coupling, which would split Ba 5p and In 5p."], "structure": {"cell": {"a": 4.65, "c": 11.437}, "sites": [["Ba", "2g", 0, 0.5, 0.2505], ["Zn", "1a", 0, 0, 0], ["Zn", "1b", 0.5, 0.5, 0], ["Zn", "2g", 0, 0.5, 0.6291], ["In", "1c", 0.5, 0.5, 0.5], ["In", "2g", 0, 0.5, 0.8717], ["Ga", "1d", 0, 0, 0.5]], "relaxed_in": "r²SCAN", "starting_structure": "a calculated one from the Alexandria database"}, "values": {"filled_shells": {"Ba 5p": {"electrons_per_atom": 6.0, "centre_eV": -13.53, "lower_mark_eV": -13.7, "upper_mark_eV": -13.0}, "Zn 3d": {"electrons_per_atom": 10.0, "centre_eV": -7.31, "lower_mark_eV": -7.6, "upper_mark_eV": -7.1}, "In 5s": {"electrons_per_atom": 1.6, "centre_eV": -5.39, "lower_mark_eV": -8.0, "upper_mark_eV": -2.0}, "In 5p": {"electrons_per_atom": 3.1, "centre_eV": -2.07, "lower_mark_eV": -6.6, "upper_mark_eV": -0.3}, "Ga 4s": {"electrons_per_atom": 1.5, "centre_eV": -5.67, "lower_mark_eV": -8.3, "upper_mark_eV": -2.1}, "Ga 4p": {"electrons_per_atom": 2.7, "centre_eV": -2.3, "lower_mark_eV": -6.8, "upper_mark_eV": -0.4}}, "states_at_the_fermi_level_per_eV_per_atom": 0.41, "mean_states_per_eV_per_atom_in_ranges_from_the_fermi_level": {"−1.5 to 0 eV": 0.53, "−0.3 to 0 eV": 0.47, "0 to 0.3 eV": 0.39, "0 to 1.5 eV": 0.3}, "shares_at_the_fermi_level_percent": {"In 5p": 41, "Ba 5d": 28, "Ga 4p": 12, "In 5s": 3, "Ga 4s": 2, "Zn 3d": 1, "the rest": 13}, "states_at_the_fermi_level_per_eV_per_atom_of_its_element": {"Ba 5d": 0.58, "Zn 3d": 0.011, "In 5s": 0.045, "In 5p": 0.57, "Ga 4s": 0.074, "Ga 4p": 0.48}}, "ground_state": {"method": "r²SCAN", "program": "our DFT code", "energy_above_hull_meV_per_atom": 72, "magnetic_order": "none"}, "notes_on_the_results": {"notes": ["Within 1.5 eV of the Fermi level the density of states, per eV and atom and averaged over about 0.1 eV, is highest (0.69) at −0.75 eV. It stays above half of that from −1.23 to +0.53 eV. Within 1.5 eV of the Fermi level it is lowest (0.14) at +1.20 eV."]}, "run_times": {"this_property": ["Our DFT code, r²SCAN single point with density of states, 2 runs (10 atoms, 192 k-points, 1,176-point k-mesh for the density of states): 35 to 38 s each on 16 vCPUs (AMD EPYC).", "Of these, the runs added for the analysis of the shells (methods run: r²SCAN) used 9.3 vCPU-minutes.", "Of these, the runs added for the analysis of the Fermi level (methods run: r²SCAN) used 10 vCPU-minutes.", "A calculation may also rest on runs that weren't added for it."]}}